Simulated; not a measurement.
{"formula": "Au8Ga", "space_group": "I4/mmm", "property": "relaxed structure and formation energy", "method": {"name": "r²SCAN", "program": "dft", "known_error": "On alloys and other crystals with few anions or none in our tests, it missed measured formation enthalpies by 0.05 eV per atom and volumes by 1.5% on average. Its competing phases and elements may have used any of our builds. Put on one zero, their energies agreed within 0.13 meV per atom in nine of ten, but about one magnetic run in fifty ended in another state."}, "notes": ["A learned potential took the relaxation's first steps, and DFT finished it. No distortion of lower symmetry was looked for, except any that an order of spins or orbitals brings, so the crystal may be unstable against one.", "The values with spin–orbit coupling rest on a further run, with no atom moved. All the others leave it out.", "The hull is built from a list of measured and predicted phases of these elements, in the same method. Most of those were relaxed by a learned potential and then loosely by DFT, which in a few left the potential's cell as it was.", "In our tests the cohesive energies of 22 transition metals missed by 0.4 eV per atom on average, and a compound carries its elements' errors in proportion.", "The states at the Fermi level are averaged over about 0.1 eV.", "A label such as Au1 counts that element's sites, in the structure's order.", "The formation energy is relative to fcc Au and α-Ga."], "structure": {"cell": {"a": 8.718, "c": 4.108}, "sites": [["Au", "8h", 0.3366, 0.3366, 0], ["Au", "8i", 0.3303, 0, 0], ["Ga", "2a", 0, 0, 0]], "relaxed_in": "r²SCAN", "before_relaxation": {"source": "a guess, made by putting other elements into a known structure and scaling its cell", "space_group": "I4/mmm", "cell": {"a": 8.712, "c": 4.123}, "sites": [["Au", "8h", 0.335, 0.335, 0], ["Au", "8i", 0.3318, 0, 0], ["Ga", "2a", 0, 0, 0]]}}, "values": {"formation_energy_eV_per_atom": -0.016, "energy_above_hull_meV_per_atom": 36, "cohesive_energy_eV_per_atom": 3.37, "band_gap_eV": 0.0, "states_at_fermi_level_per_eV_per_atom": 0.3, "unenhanced_sommerfeld_coefficient_mJ_per_K2_per_mol_of_atoms": 0.71, "density_g_per_cm3": 17.5, "volume_Å3_per_atom": 17.35, "magnetic_order": "none", "formation_energy_with_spin_orbit_eV_per_atom": -0.017, "band_gap_with_spin_orbit_eV": 0.0, "states_at_fermi_level_with_spin_orbit_per_eV_per_atom": 0.31, "dimensions_of_bonding": 3, "is_polar": false, "nearest_neighbours_Å": {"Au–Au": 2.85, "Au–Ga": 2.88}, "neighbours": {"Au1": "10 Au at 2.85 to 2.96 Å and 2 Ga at 2.88 Å [cuboctahedron]", "Au2": "1 Ga at 2.88 Å and 11 Au at 2.89 to 2.96 Å [cuboctahedron]", "Ga": "12 Au at 2.88 Å [cuboctahedron]"}, "lowest_mixture_of_other_formulas": [{"formula": "Au", "share_of_atoms": 0.722}, {"formula": "Au3Ga2", "space_group": "Pnma", "share_of_atoms": 0.278, "formation_energy_eV_per_atom": -0.187, "structure_is_from": "Alexandria"}], "energy_above_that_mixture_meV_per_atom": 36}, "notes_on_the_results": {"notes": ["Another structure of this formula, one from Alexandria in space group C2/m, lies 6 meV per atom above the crystal.", "No lower state came from starting with parallel spins."]}, "run_times": {"relaxation_and_ground_state": ["The learned potential PET-MAD, first guess at the structure, which DFT may not use (9 atoms): 14 s on 4 vCPUs (AMD EPYC).", "r²SCAN single point, 5 runs (9 atoms): from 15 s (81 k-points, spin-polarised) to 27 s (192 k-points, spin-polarised, light settings) on 4 vCPUs (Intel Xeon), summing to 1.7 min.", "r²SCAN relaxation (9 atoms, 320 k-points, 5 steps): 9 s on 16 vCPUs (Intel Xeon).", "r²SCAN single point with band energies (9 atoms, 320 k-points, bands at 147 k-points): 18 s on 16 vCPUs (Intel Xeon).", "r²SCAN single point with density of states (9 atoms, 192 k-points, 1,536-point k-mesh for the density of states): 33 s on 4 vCPUs (Intel Xeon).", "r²SCAN+SOC single point with density of states (9 atoms, 192 k-points, 1,536-point k-mesh for the density of states): 32 s on 16 vCPUs (Intel Xeon).", "Together these used 26 vCPU-minutes."]}}